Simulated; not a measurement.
{"formula": "Mg2SbN3", "space_group": "Cmc2_1", "property": "core-level shift in X-ray photoemission", "of": {"line": "Sb 3d", "reference": "antimony, in space group 166"}, "method": {"name": "r²SCAN without spin–orbit coupling, with a core electron taken out of one atom in a supercell of 72 atoms, and the valence electrons relaxed (ΔSCF). Our own script subtracts the reference crystal's result", "program": "VASP 6.6.1, with our DFT code and pydefect 0.10.1 for a charged supercell's images", "known_error": "In our tests on 31 lines of mostly covalent crystals with a gap and no oxygen or halogen, it missed the measured shifts by 0.3 eV on average, usually too high, and by about 0.9 in diamond, AlN and ZnS, while in ionic oxides most shifts were about 1 eV too high."}, "notes": ["The hole leaves the supercell charged. The screening part includes a correction of +0.42 eV for its periodic images, with the electrons' permittivity of 4.8 to 5.3 that our DFT code gives in r²SCAN.", "Counted from the valence band's top, as the known error's measurements of such crystals are too, a shift tells as much of that top as of the atom's charge. Counted from the Fermi level, as most spectra are, the line would lie higher by up to that top's real distance from the conduction band. The top is r²SCAN's, whose error differs between kinds of state, so a small shift between two crystals with unlike tops may be the functional's.", "A positive shift is a higher binding energy than the reference's. The initial-state part is from the level's depth in the ground state, and the screening part is positive where the hole is screened less well than in the reference. Satellites, vibrations and surfaces are left out.", "The level's depth is from the crystal's own cell, and the screening part from two runs of the supercell with the same settings, with the hole and without. There the hole's atom is a species of its own, and the others may have softer PAW files.", "The reference was calculated at its measured structure.", "The remaining notes are on the crystal's structure and ground state.", "The gap in r²SCAN is typically 20 to 30% too narrow, by our tests."], "values": {"binding_energy_from_the_valence_band_top_eV": 528.34, "binding_energy_shift_eV": 0.14, "initial_state_part_eV": -1.24, "screening_part_eV": 1.39, "counted_from": "the valence band's top", "reference_counted_from": "the Fermi level"}, "structure": {"cell": {"a": 10.257, "b": 5.897, "c": 5.357}, "sites": [["Mg", "8b", 0.1703, 0.1622, 0], ["Sb", "4a", 0, 0.3244, 0.4942], ["N", "4a", 0, 0.347, 0.8752], ["N", "8b", 0.1606, 0.1745, 0.3893]], "relaxed_in": "r²SCAN", "starting_structure": "a calculated one from the Materials Project"}, "ground_state": {"method": "r²SCAN", "program": "our DFT code", "energy_above_hull_meV_per_atom": 0, "magnetic_order": "none"}, "notes_on_the_results": {"notes": ["The remaining notes are on the crystal's structure and ground state.", "An estimate puts this formula's other structure higher. It rests on a stored DFT result in our DFT code's r²SCAN+rVV10, shifted by a fit to the scale of our DFT code's r²SCAN. Only the shift depends on a structure that a learned potential relaxed."]}, "run_times": {"this_property": ["Our DFT code, r²SCAN DFPT permittivity and Born charges with their ground state (12 atoms, 120 k-points, further k-points of its own for the field's response): 28 s on 16 vCPUs (AMD EPYC).", "pydefect, image-charge correction: 2 s on 4 vCPUs (AMD EPYC).", "Its runs, timed or not, include those on its reference."]}}